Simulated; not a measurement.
{"formula": "Ir3Si", "space_group": "I4/mcm", "property": "dilute substitutional solute", "of": {"solute": "As"}, "method": {"name": "r²SCAN supercell, relaxed in a fixed cell and corrected for its strain", "program": "dft", "known_error": "In pure non-magnetic metals, plain r²SCAN missed 22 measured heats of solution by 0.13 eV on average and up to 0.5, 32 changes of volume by 0.6 Å³ and up to 3.8, with transition metals' the worst, and 18 bindings with a vacancy by 0.07 eV and up to 0.2, and all three heats at saturation were 0.3 to 0.7 eV too high; no compound was checked."}, "notes": ["One atom of As took the place of one of Si or Ir in a supercell of 64 atoms that repeats every 10.5 Å, and the atoms were relaxed in the fixed cell. Each of three unlike sites was calculated.", "An element's sites are numbered in the order in which the structure lists them.", "The values leave out spin–orbit coupling."], "values": {"replaces": "Si", "heat_of_solution_from_its_element_eV": -0.01, "chemical_potential_of_the_replaced_atom_for_that_heat_from_its_element_eV": -1.7, "heat_of_solution_at_saturation_eV": 0.83, "change_of_volume_Å3_per_solute_atom": 3.0}, "structure": {"cell": {"a": 5.244, "c": 7.978}, "sites": [["Ir", "4a", 0, 0, 0.25], ["Ir", "8h", 0.184, 0.684, 0], ["Si", "4b", 0, 0.5, 0.25]], "relaxed_in": "r²SCAN", "starting_structure": "a calculated one from the Materials Project"}, "ground_state": {"method": "r²SCAN", "program": "dft", "energy_above_hull_meV_per_atom": 29, "magnetic_order": "none"}, "notes_on_the_results": {"notes": ["Its heat of solution on Si is −0.01 eV, counted from black As (space group Cmce, not its usual form). By these energies the host lies above a mixture of other phases, and so can't grow in equilibrium. The conditions that those would set stand in for its growth, with a chemical potential, counted from the element at 0 K, of −1.70 eV for Si. The heat would be 0.98 eV on Ir1 and 1.79 eV on Ir2. At saturation the heat on Si is 0.83 eV, with chemical potentials, counted from the elements at 0 K, of −0.83 eV for As and −1.70 eV for Si, in equilibrium with elemental Ir, solid Ir₃Si₂ (structure by analogy) and solid IrAs₂ from the Materials Project. That heat depends on how stable solid Ir₃Si₂ really is, for which only a predicted structure was used. The higher the heat at saturation, the less dissolves. The host lies 29 meV per atom above its competing phases of other formulas, and is taken as level with them for the chemical potentials, which is a convention: setting them by the host and some of those phases could move a heat by many times that much.", "With the As on Si, relaxing moves the nearest atoms: 8 Ir by 0.03 Å outwards. The As stays on the site, and as nearest neighbours has 8 Ir at 2.45 to 2.65 Å. By the cell's stress and the host's bulk modulus, each atom of As would swell the crystal by 3.0 Å³, or 22% of a mean atom's volume. This state has no moments, and no run started with one on the solute.", "On Ir1 the As would change the volume by +2.5 Å³, and has 8 Ir at 2.73 Å and 4 Si at 2.80 Å. On Ir2 it would change the volume by +2.0 Å³, and has 9 Ir at 2.55 to 2.92 Å and 4 Si at 2.69 to 3.01 Å.", "No site between the atoms was calculated. Each cell was relaxed again after the As had been pushed 0.3 Å off its place, so that no symmetry could hold it. That gained no more than 0.02 eV. A lower form may still have been missed. Zero-point motion and the entropy of vibrations are left out."]}, "run_times": {"this_property": ["Choice of a supercell: 4 s on 16 vCPUs (AMD EPYC).", "r²SCAN single point (8 atoms, 1,600 k-points): 16 s on 4 vCPUs (AMD EPYC).", "r²SCAN single point, 2 runs (8 atoms, 1,600 k-points): 17 to 18 s each on 4 vCPUs (AMD EPYC).", "r²SCAN single point, 6 runs (64 atoms): from 35 s (16 k-points, spin-polarised) to 2.6 min (200 k-points) on 16 vCPUs (AMD EPYC), summing to 8.1 min.", "r²SCAN relaxation in a fixed cell, 9 runs (64 atoms, 16 k-points): from 23 s (4 steps) to 81 s (6 steps) on 16 vCPUs (AMD EPYC), summing to 7.4 min.", "Together these used 4.2 vCPU-hours.", "Its runs, timed or not, include those on the perfect crystal, but not any shared ones behind its elements' energies and its competing phases."]}}